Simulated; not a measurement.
{"formula": "PtSn", "space_group": "P6_3/mmc", "property": "surface energy and work function", "of": {"face": "(1 0 -1 1)", "termination": "half a plane of Pt, with Sn at 1.25 Å beneath it as cut"}, "method": {"name": "r²SCAN on a slab", "program": "dft", "known_error": "In our r²SCAN tests, work functions were 0.2 eV too low on average and up to 0.7 (37 faces of 16 crystals), and five elements' mean surface energies within 21% of measurement; compounds' are untested."}, "notes": ["The surface stress is rough: in our test on one face of a metal, it went from 0.8 to 1.9 N/m with the mesh and the thickness.", "The cut leaves half of one plane on each side, and a face that ends in a whole plane can have very different values.", "The cut breaks 18.5 Pt–Sn (2.75 Å) and 3.7 Pt–Pt (2.74 Å) bonds per nm², for the two new faces together.", "The slab is bare and stoichiometric. A learned potential (PET-OMat) chose its cut and starting positions, from which r²SCAN relaxed it. A reconstruction may have been missed, and no other thickness was tried.", "The values leave out spin–orbit coupling."], "values": {"surface_energy_J_per_m2": 1.24, "work_function_eV": 4.69, "tensile_surface_stress_averaged_over_directions_N_per_m": -0.2, "outer_atoms_move_out_from_slab_middle_A": {"Pt": -0.45}}, "structure": {"cell": {"a": 4.138, "c": 5.475}, "sites": [["Pt", "2a", 0, 0, 0], ["Sn", "2c", "1/3", "2/3", 0.25]], "relaxed_in": "r²SCAN", "starting_structure": "a measured one from the Crystallography Open Database", "slab": {"atoms": 40, "thickness_A": 15.0, "surface_cell": {"a": 6.86, "b": 8.28, "gamma": 107.5}}}, "ground_state": {"method": "r²SCAN", "program": "dft", "energy_above_hull_meV_per_atom": 0, "magnetic_order": "none"}, "notes_on_the_results": {"notes": ["Another cut of this face gives 1.28 J/m², as the mean of its two sides."]}, "run_times": {"this_property": ["The learned potential PET-OMat, first guess at the structure, which DFT may not use (4 atoms): 8 s on 4 vCPUs (AMD EPYC).", "The learned potential PET-OMat, screening and relaxations of candidate slabs, 3 runs (at most 112 atoms): from 23 s (1 face) to 2.1 min (13 faces) on 16 vCPUs (AMD EPYC), summing to 3.1 min.", "r²SCAN relaxation in a fixed cell, 6 runs (cell with vacuum): from 40 s (16 atoms, 63 k-points, 5 steps) to 5.9 min (40 atoms, 30 k-points, 5 steps) on 16 vCPUs, summing to 18 min.", "r²SCAN single point, 7 runs: from 16 s (8 atoms, 1,344 k-points) to 2.1 min (40 atoms, 56 k-points, cell with vacuum) on 16 vCPUs, summing to 7.3 min.", "r²SCAN single point, 4 runs: from 8 s (4 atoms, 2,352 k-points) to 63 s (4 atoms, 2,464 k-points) on 4 vCPUs (AMD EPYC), summing to 2.4 min.", "Together these used 7.9 vCPU-hours.", "These runs were for 6 cuts of its faces together."]}}